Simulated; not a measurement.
{"formula": "Ba6Ag5Zn", "space_group": "Cmmm", "property": "plasma frequency and Fermi velocity", "method": {"name": "r²SCAN", "program": "The DFT code and BoltzTraP2 26.3.1", "known_error": "In our tests on 28 metals, its plasma frequencies missed the measured ones by 13% in the median and were mostly too high, most of all in the magnets Fe and FeSn, at 1.7 and 2.6 times the measured."}, "notes": ["BoltzTraP2 interpolated the bands from 4232 irreducible k-points. The sums over the Fermi surface are at 300 K, without spin–orbit coupling. The plasma frequency is Drude's, unscreened. All electrons are taken to have one mean free path λ, which isn't calculated. Correlations that make electrons heavier are left out."], "values": {"plasma_frequency_eV": 3.54, "rms_fermi_velocity_1e5_m_per_s": 4.08, "resistivity_times_mean_free_path_1e-16_ohm_m2": 17.2, "lowest_plasma_frequency_eV": 3.37, "highest_plasma_frequency_eV": 3.75, "resistivity_times_mean_free_path_along_best_axis_1e-16_ohm_m2": 15.7, "resistivity_times_mean_free_path_along_worst_axis_1e-16_ohm_m2": 18.8}, "structure": {"cell": {"a": 5.779, "b": 17.321, "c": 8.162}, "sites": [["Ba", "4k", 0, 0, 0.2522], ["Ba", "8n", 0, 0.3341, 0.2521], ["Ag", "2b", 0.5, 0, 0], ["Ag", "4i", 0, 0.1681, 0], ["Ag", "4j", 0, 0.1644, 0.5], ["Zn", "2c", 0.5, 0, 0.5]], "relaxed_in": "r²SCAN", "starting_structure": "a calculated one from the Alexandria database"}, "ground_state": {"method": "r²SCAN", "program": "dft", "energy_above_hull_meV_per_atom": 42, "magnetic_order": "none"}, "notes_on_the_results": {"notes": ["The plasma frequency is 3.75 eV along c, 3.50 along a and 3.37 along b, with a root mean square of 3.54. On their own k-mesh, these sums have 0.98 states per eV and atom at the Fermi level.", "The resistivity times λ is 15.7 × 10⁻¹⁶ Ω m² along c, 17.4 along a and 18.8 along b, with a harmonic mean of 17.2."]}, "run_times": {"this_property": ["r²SCAN single point with band energies, 23 runs (12 atoms, 144 k-points): from 12 s (bands at 42 k-points) to 43 s (bands at 470 k-points) on 16 vCPUs, summing to 12 min.", "BoltzTraP2, band interpolation and Boltzmann transport, 5 runs (12 atoms, 8 bands): from 4 s (42 irreducible k-points) to 13 s (1,575 irreducible k-points) on 4 vCPUs (Intel Xeon), summing to 30 s.", "BoltzTraP2, band interpolation and Boltzmann transport (12 atoms, 8 bands, 4,232 irreducible k-points): 61 s on 32 vCPUs (AMD EPYC).", "Together these used 3.7 vCPU-hours."]}}